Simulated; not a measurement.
{"formula": "Ta2Te3", "space_group": "C2/m", "property": "electric field gradients and quadrupole couplings", "method": {"name": "r²SCAN+rVV10", "program": "dft", "known_error": "In our tests on 74 crystals, 83 quadrupole couplings of various elements lay typically 10% from the measured ones, and within 25% four times in five, though small ones can be far off."}, "notes": ["The gradients are for atoms at rest. Vzz is the tensor's principal value of largest size. A coupling is the size of eQVzz/h, for the isotope's tabulated quadrupole moment Q (Stone, IAEA, INDC(NDS)-0833, 2021). A site's number counts its element's sites in the structure's order.", "Spin–orbit coupling is left out, which can move the gradients at and beside Ta and Te. In our tests it moved some heavy elements' by next to nothing, and Bi's in Bi₂Se₃ by over half."], "caution": "Some of these results are doubtful; see the notes after them.", "structure": {"cell": {"a": 14.675, "b": 3.518, "c": 12.292, "beta": 123.48}, "sites": [["Ta", "4i", 0.0835, 0, 0.1448], ["Ta", "4i", 0.2721, 0, 0.6117], ["Te", "4i", 0.0695, 0, 0.3611], ["Te", "4i", 0.3103, 0, 0.2878], ["Te", "4i", 0.3968, 0, 0.0277]], "relaxed_in": "r²SCAN+rVV10", "starting_structure": "a measured one from the Crystallography Open Database"}, "values": {"sites": {"Ta1": {"Vzz_1e21_V_per_m2": -16.3, "asymmetry": 0.97, "Vzz_axis": "towards a neighbouring Ta", "isotope": "181Ta", "quadrupole_coupling_size_MHz": 1253, "highest_NQR_line_MHz": 242}, "Ta2": {"Vzz_1e21_V_per_m2": -17.6, "asymmetry": 0.27, "Vzz_axis": "at 56° to its shortest bond (to Te)", "isotope": "181Ta", "quadrupole_coupling_size_MHz": 1351, "highest_NQR_line_MHz": 287}, "Te1": {"Vzz_1e21_V_per_m2": 5.38, "asymmetry": 0.66}, "Te2": {"Vzz_1e21_V_per_m2": 8.63, "asymmetry": 0.27}, "Te3": {"Vzz_1e21_V_per_m2": 12.1, "asymmetry": 0.94}}}, "ground_state": {"method": "r²SCAN+rVV10", "program": "dft", "energy_above_hull_meV_per_atom": 0, "magnetic_order": "none"}, "notes_on_the_results": {"notes": ["By Löwdin's projections, Ta1's d orbitals hold 4.14 electrons, and dxy + dx²−y² − (dxz + dyz)/2 − dz² is −0.09, with z along the axis of Vzz; Ta2's d orbitals hold 4.17 electrons, and dxy + dx²−y² − (dxz + dyz)/2 − dz² is −0.11, with z along the axis of Vzz. These counts move charge from anions to cations, so they compare only between sites with like neighbours, and to about 0.03 electron. A positive imbalance makes Vzz more positive, but uneven p orbitals, which aren't counted, often outweigh it.", "At Te1, Te2 and Te3, a coarser mesh of k-points may change the gradient by up to a quarter, or by 0.04 × 10²¹ V/m² where it is small.", "Where the asymmetry is near 1, Vzz's sign and axis say little.", "The remaining notes are on the crystal's structure and ground state.", "Learned potentials relaxed some other structures of this formula and put them higher, and DFT didn't calculate them, so one may still be lower."]}, "run_times": {"this_property": ["r²SCAN+rVV10 single point with electric field gradients, 2 runs (10 atoms): 13 s (735 k-points) and 32 s (1,701 k-points) on 16 vCPUs (AMD EPYC).", "r²SCAN+rVV10 single point (10 atoms, 400 k-points): 22 s on 16 vCPUs (Intel Xeon).", "Together these used 18 vCPU-minutes."]}}